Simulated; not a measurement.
{"formula": "C20H22F4O6S2", "space_group": "C2", "property": "spin–orbit splittings at the band edges", "method": {"name": "r²SCAN with spin–orbit coupling", "program": "dft", "known_error": "In our tests on 11 semiconductors with no atom heavier than tellurium, r²SCAN's split-off energies were typically 5% under the measured ones (in Carrier and Wei, arXiv:cond-mat/0403409), while its gaps are usually too narrow, and its spin splittings have had only one test against measurement (Sakano et al., arXiv:1205.3005)."}, "notes": ["The bands, and so the gap, were made self-consistent with spin–orbit coupling, with no atom moved.", "Coordinates of k are in the reciprocal axes of the conventional cell.", "The remaining notes are on the crystal's structure and ground state.", "In a crystal of molecules, the gap in r²SCAN+rVV10 was typically 35 to 45% narrower than by G₀W₀ in our tests."], "values": {"r²SCAN_gap_without_the_coupling_eV": 4.45, "r²SCAN_gap_with_the_coupling_eV": 4.45, "valence_top_at": "zone-boundary point k = (1, 0, −0.5)", "conduction_bottom_at": "near k = (0.87, 0.46, 0)", "valence_spin_splitting_meV": 0, "valence_spin_splitting_coefficient_α_eV_Å": "under 0.05", "conduction_spin_splitting_meV": 0}, "structure": {"cell": {"a": 24.088, "b": 5.489, "c": 7.87, "beta": 96.44}, "sites": [["C", "4c", 0.0099, -0.0184, 0.0947], ["C", "4c", 0.0438, 0.2035, 0.1533], ["C", "4c", 0.0688, 0.1819, 0.3367], ["C", "4c", 0.159, 0.4053, 0.6645], ["C", "4c", 0.169, 0.1893, 0.7551], ["C", "4c", 0.1735, 0.7216, 0.1353], ["C", "4c", 0.2027, 0.5609, 0.6349], ["C", "4c", 0.2236, 0.1315, 0.8181], ["C", "4c", 0.2318, 0.7849, 0.2073], ["C", "4c", 0.2432, 1, 0.3007], ["H", "4c", 0.0176, 0.3654, 0.1386], ["H", "4c", 0.0257, 0.9666, 0.831], ["H", "4c", 0.0383, 0.1109, 0.4158], ["H", "4c", 0.1056, 0.0646, 0.349], ["H", "4c", 0.1346, 0.0711, 0.777], ["H", "4c", 0.1496, 0.6488, 0.2339], ["H", "4c", 0.1509, 0.8817, 0.0826], ["H", "4c", 0.1731, 0.583, 0.0357], ["H", "4c", 0.1942, 0.7301, 0.5661], ["H", "4c", 0.2093, 0.124, 0.3202], ["H", "4c", 0.2319, 0.965, 0.8905], ["O", "4c", 0.0523, 0.3392, 0.6714], ["O", "4c", 0.0847, 0.4268, 0.3921], ["O", "4c", 0.0858, 0.7491, 0.5953], ["S", "4c", 0.0903, 0.489, 0.5904], ["F", "4c", 0.0428, 0.773, 0.1276], ["F", "4c", 0.0872, 0.2348, 0.0499]], "relaxed_in": "r²SCAN+rVV10", "starting_structure": "a measured one from the Crystallography Open Database"}, "ground_state": {"method": "r²SCAN+rVV10", "program": "dft", "energy_above_hull_meV_per_atom": 248, "magnetic_order": "none"}, "notes_on_the_results": {"notes": ["Without the coupling, neither edge is a threefold level that lies clear of the other bands, so no split-off energy is given.", "Spins at the valence edge: the band's two branches lie within 1 meV of each other. Near the zone-boundary point k = (1, 0, −0.5) they have no splitting that is linear in k, or one with a coefficient under 0.05 eV Å.", "Spins at the conduction edge: the band's two branches lie within 1 meV of each other. The edge lies 0.109 Å⁻¹ from the zone-boundary point k = (0.5, 0.5, 0), where time reversal makes them meet, and 12 meV lower than the band there. That is more than the splitting, so the edge has been moved by something else, and no linear coefficient describes it.", "The remaining notes are on the crystal's structure and ground state.", "Its volume ends 7% smaller than in the measured structure from which it began. The calculation leaves out thermal and zero-point expansion."]}, "run_times": {"this_property": ["r²SCAN single point, 2 runs (54 atoms): 9 s (25 k-points) and 22 s (80 k-points) on 16 vCPUs (AMD EPYC).", "r²SCAN single point with band energies, 2 runs (54 atoms, 25 k-points): 23 s (bands at 32 k-points) and 34 s (bands at 55 k-points) on 16 vCPUs (AMD EPYC).", "r²SCAN+SOC single point with band energies (54 atoms, 25 k-points, with a search for the band edges over many further k-points): 1.9 min on 16 vCPUs (AMD EPYC).", "Together these used 54 vCPU-minutes."]}}